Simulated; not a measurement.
{"formula": "ZrAu6Zn", "space_group": "C2/m", "property": "electric field gradients and quadrupole couplings", "method": {"name": "r²SCAN", "program": "dft", "known_error": "These runs use's own PAW data, which differ from the ground state's."}, "notes": ["The gradients are for atoms at rest. Vzz is the tensor's principal value of largest size. A coupling is the size of eQVzz/h, for the isotope's tabulated quadrupole moment Q (Stone, IAEA, INDC(NDS)-0833, 2021). A site's number counts its element's sites in the structure's order.", "Spin–orbit coupling is left out, which can move the gradients at and beside Au. In our tests it moved some heavy elements' by next to nothing, and Bi's in Bi₂Se₃ by over half."], "caution": "Some of these results are doubtful; see the notes after them.", "structure": {"cell": {"a": 9.181, "b": 4.214, "c": 7.994, "beta": 115.13}, "sites": [["Zr", "2a", 0, 0, 0], ["Au", "4i", 0.2356, 0, 0.3755], ["Au", "4i", 0.2536, 0, 0.8713], ["Au", "4i", 0.4924, 0, 0.2576], ["Zn", "2c", 0, 0, 0.5]], "relaxed_in": "r²SCAN", "starting_structure": "a calculated one from the Alexandria database"}, "values": {"sites": {"Zr": {"Vzz_1e21_V_per_m2": 2.22, "asymmetry": 0.9, "isotope": "91Zr", "quadrupole_coupling_size_MHz": 9.45, "highest_NQR_line_MHz": 2.54}, "Au1": {"Vzz_1e21_V_per_m2": 7.11, "asymmetry": 0.13, "Vzz_axis": "at 73° to its shortest bond (to Zn)", "isotope": "197Au", "quadrupole_coupling_size_MHz": 94.1, "highest_NQR_line_MHz": 47.2}, "Au2": {"Vzz_1e21_V_per_m2": -3.81, "asymmetry": 0.14, "Vzz_axis": "at 33° to its shortest bond (to Zn)", "isotope": "197Au", "quadrupole_coupling_size_MHz": 50.4, "highest_NQR_line_MHz": 25.3}, "Au3": {"Vzz_1e21_V_per_m2": -5.61, "asymmetry": 0.06, "Vzz_axis": "at 82° to its shortest bond (to Zn)", "isotope": "197Au", "quadrupole_coupling_size_MHz": 74.2, "highest_NQR_line_MHz": 37.1}, "Zn": {"Vzz_1e21_V_per_m2": -2.84, "asymmetry": 0.35, "isotope": "67Zn", "quadrupole_coupling_size_MHz": 8.38, "highest_NQR_line_MHz": 2.46}}}, "ground_state": {"method": "r²SCAN", "program": "dft", "energy_above_hull_meV_per_atom": 45, "magnetic_order": "none"}, "notes_on_the_results": {"notes": ["By Löwdin's projections in the DFT code, Au1's d orbitals hold 9.73 electrons, and dxy + dx²−y² − (dxz + dyz)/2 − dz² is +0.05, with z along the axis of Vzz; Au2's d orbitals hold 9.66 electrons, and dxy + dx²−y² − (dxz + dyz)/2 − dz² is +0.01, with z along the axis of Vzz; Au3's d orbitals hold 9.71 electrons, and dxy + dx²−y² − (dxz + dyz)/2 − dz² is −0.02, with z along the axis of Vzz. These counts move charge from anions to cations, so they compare only between sites with like neighbours, and to about 0.03 electron. A positive imbalance makes Vzz more positive, but uneven p orbitals, which aren't counted, often outweigh it.", "The gradient at Au1, Au2 and Au3 is less sure than the known error says. Those of linear gold(I) were 11 to 38% too small, and those of square-planar gold(III) up to 1.9 mm/s off, most of all where the measured one is near zero.", "At Zr and Zn, a coarser mesh of k-points may change the gradient by up to a quarter, or by 0.04 × 10²¹ V/m² where it is small.", "Where the asymmetry is near 1, Vzz's sign and axis say little."]}, "run_times": {"this_property": ["r²SCAN single point with electric field gradients (8 atoms, 2,880 k-points): 44 s on 16 vCPUs (Intel Xeon).", "r²SCAN single point with electric field gradients on a coarser k-mesh as a check (8 atoms, 1,536 k-points): 2.0 min on 4 vCPUs (Intel Xeon).", "r²SCAN single point (8 atoms, 720 k-points): 16 s on 16 vCPUs (AMD EPYC).", "Together these used 24 vCPU-minutes."]}}